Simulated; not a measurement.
{"formula": "FeHfF6", "space_group": "Immm", "property": "thermal expansion", "method": {"name": "harmonic phonons by finite displacements in r²SCAN+U", "program": "Our DFT code for the forces and phonopy 4.13 for the interpolation, with our own scripts for the force constants and sums", "known_error": "In our tests of r²SCAN, 11 of 136 crystals with a measured structure had an imaginary mode, and in 7 crystals whose lowest mode was at 20i to 73i cm⁻¹, VASP's lay within 9 cm⁻¹ of it."}, "notes": ["Its magnetic state has less symmetry than its space group, as has any distortion that comes with it, which can split modes, and where it makes two kinds of one named point, the softer is listed.", "Wavevectors q are in the reciprocal axes of the conventional cell.", "The values leave out spin–orbit coupling.", "The remaining notes are on the crystal's structure and ground state.", "In our tests on five chlorides and bromides, the gap in r²SCAN with a U was up to 1.5 eV too narrow. We have tested no fluoride, whose gap may be several eV too narrow.", "r²SCAN+U can choose the wrong magnetic order, or give one to a crystal that really has none.", "With a U, an order of the d orbitals can distort a crystal far more than it really does."], "caution": "Some of these results are doubtful; see the notes after them.", "structure": {"cell": {"a": 5.663, "b": 5.811, "c": 8.167}, "sites": [["Fe", "2a", 0, 0, 0], ["Hf", "2c", 0.5, 0.5, 0], ["F", "4i", 0, 0, 0.2558], ["F", "8n", 0.2501, 0.2562, 0]], "relaxed_in": "r²SCAN+U (U = 2.5 eV on Fe)", "starting_structure": "a calculated one from the Materials Cloud three-dimensional crystals database, as copied in the data set Massive Atomic Diversity"}, "values": {"mean_linear_expansion_at_300_K_1e-6_per_K": null}, "ground_state": {"method": "r²SCAN+U", "program": "our DFT code", "energy_above_hull_meV_per_atom": 17, "magnetic_order": "antiferromagnetic"}, "notes_on_the_results": {"notes": ["No expansion was calculated, since the quasi-harmonic approximation needs every phonon to be real.", "There are imaginary modes at 6 of the 6 wavevectors that were calculated. The lowest calculated mode is 186i cm⁻¹ at q = (1/2, 0, 1/2). It has 96% of its kinetic energy on F, and moves the atoms mostly along b. F moves furthest. So the crystal would distort at 0 K, unless zero-point motion prevents it. Heat can make such a structure stable, which harmonic phonons can't show.", "Its d or f orbitals are ordered, and how its modes split depends on which of their states the search found.", "The remaining notes are on the crystal's structure and ground state.", "The crystal's relaxation began in space group Fm-3m with 8 atoms in the primitive cell, and didn't keep that symmetry."]}, "run_times": {"this_property": ["Our DFT code, r²SCAN+U single point, 69 runs (spin-polarised): from 15 s (16 atoms, 64 k-points) to 3.0 min (32 atoms, 32 k-points) on 16 vCPUs (AMD EPYC), summing to 1.7 h.", "Our DFT code, PBEsol+U single point, 4 runs (16 atoms, spin-polarised): from 9 s (24 k-points, light settings) to 14 s (32 k-points) on 4 vCPUs (AMD EPYC), summing to 48 s.", "Our DFT code, PBEsol+U search for the lowest filling of the orbitals, 2 runs (16 atoms, 15 k-points, spin-polarised, light settings): 5 s to 3.4 min each on 4 vCPUs (AMD EPYC).", "Our DFT code, PBEsol+U relaxation, 2 runs (16 atoms, spin-polarised): 12 s (32 k-points, 5 steps) and 19 s (160 k-points, 2 steps) on 16 vCPUs (AMD EPYC).", "Our DFT code, PBEsol+U single point with band energies, 2 runs (16 atoms, 160 k-points, spin-polarised): 18 s (bands at 19 k-points) and 22 s (bands at 80 k-points) on 16 vCPUs (AMD EPYC).", "Our DFT code, PBEsol+U DFPT permittivity and Born charges with their ground state (16 atoms, 32 k-points, spin-polarised): 69 s on 16 vCPUs (AMD EPYC).", "phonopy, phonon spectrum and thermal properties from given force constants (8 atoms): 4 s on 4 vCPUs (AMD EPYC).", "phonopy, phonon density of states from given force constants (8 atoms): 3 s on 4 vCPUs (AMD EPYC).", "Together these used 29 vCPU-hours."]}}